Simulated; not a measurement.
{"formula": "DyNiSb", "space_group": "F-43m", "property": "the band gap in LAK, TASK, mTASK or HLE17, semilocal stand-ins for a hybrid", "method": {"name": "a meta-GGA made for gaps, starting from the crystal as relaxed in r²SCAN", "program": "VASP 6.6.1", "settings": {"functional": "LAK"}, "run_in": "LAK", "in_general": "Each meta-GGA is self-consistent on the ground state's structure and magnetic order, without spin–orbit coupling. In our tests against measured gaps, mean errors for s–p semiconductors and wide-gap insulators were: TASK +0.1 and −0.5 eV, mTASK +0.4 and +0.5, LAK −0.2 and −2.4, HLE17 −0.3 and −1.7, and r²SCAN −0.6 and −2.5. All were low for oxides with empty d shells, and TASK averaged −0.7 in oxides and fluorides. VASP gives the levels, and our own scripts find the band edges. Any check in GPAW calls Libxc through a wrapper of our own for LAK and HLE17, and makes some of its PAW files afresh.", "caveats": ["Our PAW files hold the 4f electrons of Dy in the core, as those of a trivalent ion, so its 4f moments and levels are left out unless a method treats that shell by name."]}, "values": {"band_gap_in_LAK_in_eV": 0.57, "excess_of_the_least_direct_gap_over_the_band_gap_in_LAK_in_eV": 0.82}, "structure": {"cell": {"a": 6.309}, "sites": [["Dy", "4a", 0, 0, 0], ["Ni", "4c", 0.25, 0.25, 0.25], ["Sb", "4b", 0.5, 0.5, 0.5]], "relaxed_in": "r²SCAN", "starting_structure": "a measured one from the Crystallography Open Database"}, "notes_on_the_results": {"notes": ["Band gap in LAK, by VASP, on the structure that r²SCAN gave: 0.57 eV, indirect, from Γ to X. The least direct gap is 1.39 eV, at a point near k = (0.17, 0.06, 0). Here k is in the reciprocal axes of the conventional cell.", "Band gap in r²SCAN itself, by our DFT code in the ground state: 0.42 eV, indirect, from Γ to X."]}, "run_times": {"this_calculation": ["VASP, LAK ground state and band-edge search (3 atoms, 7×7×7 k-mesh): 53 s on 16 vCPUs (AMD EPYC)."]}}